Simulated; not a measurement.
{"formula": "AgMnF4·4H2O", "space_group": "P2_1/m", "property": "orbital make-up of the electronic states", "method": {"name": "r²SCAN+U+rVV10 (U = 1.7 eV on Mn), with Löwdin's projections of the states", "program": "our DFT code", "known_error": "In our tests on eleven compounds of Cr to Ni, VASP's U, which acts on other orbitals than our DFT code's, gave the d states 1 to 9 points more of the valence edge, in one made the lowest empty state another band's, and moved the d states' centre up by up to 0.4 eV and the anion's p down by up to 0.6 in the five where those were compared, while another choice of orbitals often changes a share by 10 to 60% of itself."}, "notes": ["Our DFT code projects the states on free atoms' orbitals, made orthogonal by Löwdin's method, and our own script averages over energy, so counts and shares are approximate.", "A shell's centre is the mean energy of the middle 80% of its filled states, over all its element's atoms, and its marks are the means around their 10% and 90% points. Its count includes its share of the bonds, so a formally empty shell has one too.", "What a shell has below the lowest energy that is counted, as in the 2s bands of N, O and F, is left out, so its count can be short.", "Energies are from the valence-band top, and states are counted down to −12 eV. A shell may have gaps between its marks, so its centre is a mean and needn't be a level. Weight in a distant band can pull a mark far out, and the centre too.", "The U lowers the filled states of the shell that it acts on and raises the empty ones, so these figures depend on its size.", "The shares of the highest filled and the lowest empty state are means over any states that are degenerate with them. Those within 0.3 eV can differ, since a flatter band nearby can outweigh that state.", "The rest of the states lies in shells that aren't named, such as most elements' outer s, or in no orbital, as between the atoms. Most metals' empty p shells aren't projected on, so their neighbours' counts and shares take in part of that weight.", "The remaining notes are on the crystal's structure and ground state.", "In our tests on oxides, the gap in r²SCAN with a U missed measured ones by 0.5 eV on average, and was about as often too wide as too narrow.", "r²SCAN+U+rVV10 can choose the wrong magnetic order, or give one to a crystal that really has none."], "caution": "The crystal's structure or ground state is in some doubt; see the notes after the results.", "structure": {"cell": {"a": 6.555, "b": 7.114, "c": 7.459, "beta": 104.31}, "sites": [["Ag", "2e", 0.0441, 0.25, 0.0642], ["Mn", "2e", 0.2753, 0.25, 0.5427], ["O", "2e", 0.0456, 0.25, 0.6577], ["O", "2e", 0.5239, 0.25, 0.4492], ["O", "4f", 0.2373, 0.5184, 0.003], ["H", "4f", 0.0436, 0.6321, 0.3624], ["H", "4f", 0.2984, 0.4976, 0.8977], ["H", "4f", 0.3538, 0.5437, 0.11], ["H", "4f", 0.4532, 0.635, 0.6204], ["F", "4f", 0.1491, 0.0522, 0.3687], ["F", "4f", 0.4113, 0.0456, 0.72]], "relaxed_in": "r²SCAN+U+rVV10 (U = 1.7 eV on Mn)", "starting_structure": "a calculated one from the Materials Project"}, "values": {"filled_shells": {"Ag 4d": {"electrons_per_atom": 9.9, "centre_eV": -1.27, "lower_mark_eV": -3.0, "upper_mark_eV": -0.5}, "Mn 3d": {"electrons_per_atom": 4.8, "centre_eV": -4.96, "lower_mark_eV": -7.3, "upper_mark_eV": -2.1}, "O 2p": {"electrons_per_atom": 5.0, "centre_eV": -5.9, "lower_mark_eV": -9.5, "upper_mark_eV": -3.2}, "H 1s": {"electrons_per_atom": 0.3, "centre_eV": -8.9, "lower_mark_eV": -9.9, "upper_mark_eV": -6.2}, "F 2p": {"electrons_per_atom": 5.7, "centre_eV": -4.76, "lower_mark_eV": -6.8, "upper_mark_eV": -3.5}}, "shares_within_0.3_eV_of_the_valence_band_top_percent": {"Ag 4d": 70, "O 2p": 28, "the rest": 1}, "shares_within_0.3_eV_of_the_conduction_band_bottom_percent": {"Mn 3d": 61, "O 2p": 20, "F 2p": 11, "Ag 4d": 1, "H 1s": 1, "the rest": 6}, "shares_of_the_highest_filled_state_percent": {"Ag 4d": 67, "O 2p": 32, "the rest": 1}, "shares_of_the_lowest_empty_state_percent": {"Mn 3d": 64, "O 2p": 17, "F 2p": 9, "H 1s": 1, "Ag 4d": 1, "the rest": 7}, "other_spins_edge_below_the_valence_band_top_eV": 0.01, "other_spins_edge_above_the_conduction_band_bottom_eV": 2.28, "top_and_bottom_have_opposite_spins": false}, "ground_state": {"method": "r²SCAN+U+rVV10", "program": "our DFT code", "energy_above_hull_meV_per_atom": 7, "magnetic_order": "ferromagnetic", "kind_of_order_is_decided_in_this_method": false}, "notes_on_the_results": {"notes": ["The remaining notes are on the crystal's structure and ground state.", "The magnetic order is undecided, since the lowest states are too close to rank with confidence.", "The electrons with a U may settle in several states, and this is the lowest that a search found in this cell."]}, "run_times": {"this_property": ["Our DFT code, r²SCAN+U+rVV10 single point with density of states (36 atoms, 80 k-points, 576-point k-mesh for the density of states, spin-polarised): 4.4 min on 16 vCPUs (Intel Xeon)."]}}